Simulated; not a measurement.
{"formula": "Cs3Na2AgF9", "space_group": "P-3m1", "property": "band gap", "method": {"name": "HSE06, without phonons or spin–orbit coupling", "program": "dft", "known_error": "We have no test on such magnets, and in our tests on 44 magnetic insulators of 3d metals HSE06 missed the measured gap by 0.7 eV on average."}, "notes": ["The least direct gap is taken within one spin.", "The remaining notes are on the crystal's structure and ground state.", "Without a U, r²SCAN can turn an insulating oxide or halide with moments into a metal.", "r²SCAN can give a metal moments that are too large, or that the real one lacks, and can choose the wrong order."], "caution": "The crystal's structure or ground state is in some doubt; see the notes after the results.", "structure": {"cell": {"a": 6.3, "c": 7.751}, "sites": [["Cs", "1a", 0, 0, 0], ["Cs", "2d", "1/3", "2/3", 0.3051], ["Na", "2d", "1/3", "2/3", 0.8398], ["Ag", "1b", 0, 0, 0.5], ["F", "3e", 0.5, 0, 0], ["F", "6i", 0.1522, 0.8478, 0.6475]], "relaxed_in": "r²SCAN", "starting_structure": "a calculated one from the Alexandria database"}, "values": {"band_gap_eV": 0.28, "gap_type": "indirect", "valence_top_at": "Γ", "conduction_bottom_at": "L", "least_direct_gap_eV": 0.37, "least_direct_gap_at": "Γ", "sizes_of_the_largest_moments_within_atomic_spheres_μB": {"Ag": 0.38, "F": 0.24}}, "ground_state": {"method": "r²SCAN", "program": "dft", "energy_above_hull_meV_per_atom": 21, "band_gap_eV": 0.0, "magnetic_order": "ferromagnetic", "kind_of_order_is_decided_in_this_method": false}, "notes_on_the_results": {"notes": ["Both edges belong to the majority spin.", "The remaining notes are on the crystal's structure and ground state.", "The magnetic order is undecided, since the lowest states are too close to rank with confidence.", "A distortion to a lower symmetry strains the crystal by up to 0.9% and shifts atoms by up to 0.08 Å, which is averaged out in the structure that is given.", "The ground state's Fermi level lies about 0.1 eV below a gap of about 0.5 eV, with 1 hole between them for every 15 atoms."]}, "run_times": {"this_property": ["HSE06 single point with band energies, 2 runs (15 atoms, 75 k-points, spin-polarised): 94 s (bands at 8 k-points) and 1.7 min (bands at 5 k-points) on 16 vCPUs (Intel Xeon).", "HSE06 single point with band energies (15 atoms, 75 k-points, bands at 8 k-points, spin-polarised): 58 s on 32 vCPUs (Intel Xeon).", "PBEsol+U single point, 6 runs (15 atoms, 16 k-points, spin-polarised): 13 to 21 s each on 4 vCPUs (Intel Xeon), summing to 99 s.", "PBEsol+U search for the lowest filling of the orbitals (15 atoms, 16 k-points, spin-polarised, light settings): 66 s on 4 vCPUs (Intel Xeon).", "Together these used 94 vCPU-minutes."]}}